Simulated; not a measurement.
{"formula": "NaTi3F10", "space_group": "Fdd2", "property": "orbital make-up of the electronic states", "method": {"name": "r²SCAN+U (U = 1.4 eV on Ti), with Löwdin's projections of the states", "program": "our DFT code", "known_error": "In our tests on eleven compounds of Cr to Ni, VASP's U, which acts on other orbitals than our DFT code's, gave the d states 1 to 9 points more of the valence edge, in one made the lowest empty state another band's, and moved the d states' centre up by up to 0.4 eV and the anion's p down by up to 0.6 in the five where those were compared, while another choice of orbitals often changes a share by 10 to 60% of itself."}, "notes": ["Our DFT code projects the states on free atoms' orbitals, made orthogonal by Löwdin's method, and our own script averages over energy, so counts and shares are approximate.", "A shell's centre is the mean energy of the middle 80% of its filled states, over all its element's atoms, and its marks are the means around their 10% and 90% points. Its count includes its share of the bonds, so a formally empty shell has one too.", "What a shell has below the lowest energy that is counted, as in the 2s bands of N, O and F, is left out, so its count can be short.", "Energies are from the valence-band top, and states are counted down to −12 eV. A shell may have gaps between its marks, so its centre is a mean and needn't be a level. Weight in a distant band can pull a mark far out, and the centre too.", "The U lowers the filled states of the shell that it acts on and raises the empty ones, so these figures depend on its size.", "The shares of the highest filled and the lowest empty state are means over any states that are degenerate with them. Those within 0.3 eV can differ, since a flatter band nearby can outweigh that state.", "The rest of the states lies in shells that aren't named, such as most elements' outer s, or in no orbital, as between the atoms. Most metals' empty p shells aren't projected on, so their neighbours' counts and shares take in part of that weight.", "The remaining notes are on the crystal's structure and ground state.", "In our tests on five chlorides and bromides, the gap in r²SCAN with a U was up to 1.5 eV too narrow. We have tested no fluoride, whose gap may be several eV too narrow.", "r²SCAN+U can choose the wrong magnetic order, or give one to a crystal that really has none.", "A U can give moments to a compound with one d electron that really has none, as it does the metal SrVO₃, and VO₂, whose ions really pair."], "caution": "The crystal's structure or ground state is in some doubt; see the notes after the results.", "structure": {"cell": {"a": 13.39, "b": 15.861, "c": 7.582}, "sites": [["Na", "8a", 0, 0, 0], ["Ti", "8a", 0, 0, 0.4669], ["Ti", "16b", 0.0011, 0.2509, 0.463], ["F", "16b", 0.0009, 0.127, 0.4659], ["F", "16b", 0.0031, 0.3667, 0.4603], ["F", "16b", 0.052, 0.2484, 0.2126], ["F", "16b", 0.1015, 0.4969, 0.7783], ["F", "16b", 0.1064, 0.0023, 0.6404]], "relaxed_in": "r²SCAN+U (U = 1.4 eV on Ti)", "starting_structure": "a calculated one from the Materials Project"}, "values": {"filled_shells": {"Ti 3d": {"electrons_per_atom": 1.9, "centre_eV": -3.67, "lower_mark_eV": -7.4, "upper_mark_eV": -0.1}, "F 2p": {"electrons_per_atom": 5.6, "centre_eV": -5.84, "lower_mark_eV": -7.3, "upper_mark_eV": -4.7}}, "shares_within_0.3_eV_of_the_valence_band_top_percent": {"Ti 3d": 87, "F 2p": 11, "the rest": 2}, "shares_within_0.3_eV_of_the_conduction_band_bottom_percent": {"Ti 3d": 91, "F 2p": 7, "the rest": 2}, "shares_of_the_highest_filled_state_percent": {"Ti 3d": 84, "F 2p": 14, "the rest": 2}, "shares_of_the_lowest_empty_state_percent": {"Ti 3d": 96, "F 2p": 4}, "other_spins_edge_below_the_valence_band_top_eV": 4.3, "other_spins_edge_above_the_conduction_band_bottom_eV": 0.67, "top_and_bottom_have_opposite_spins": false}, "ground_state": {"method": "r²SCAN+U", "program": "our DFT code", "energy_above_hull_meV_per_atom": 8, "magnetic_order": "ferromagnetic"}, "notes_on_the_results": {"notes": ["The remaining notes are on the crystal's structure and ground state.", "The electrons with a U may settle in several states, and this is the lowest that a search found in this cell."]}, "run_times": {"this_property": ["Our DFT code, r²SCAN+U single point with density of states (28 atoms, 4×4×4 k-mesh, 9×9×9 k-mesh for the density of states, spin-polarised): 5.2 min on 16 vCPUs (Intel Xeon)."]}}